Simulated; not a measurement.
{"formula": "Sc2S3", "space_group": "P-3m1", "property": "spin–orbit splittings at the band edges", "method": {"name": "r²SCAN with spin–orbit coupling", "program": "our DFT code", "known_error": "In our tests on 11 semiconductors with no atom heavier than tellurium, r²SCAN's split-off energies were typically 5% under the measured ones (in Carrier and Wei, arXiv:cond-mat/0403409), while its gaps are usually too narrow, and its spin splittings have had only one test against measurement (Sakano et al., arXiv:1205.3005)."}, "notes": ["The bands, and so the gap, were made self-consistent with spin–orbit coupling, with no atom moved.", "The crystal has an inversion, which with time reversal keeps every level twofold, so no band's spins are split.", "Coordinates of k are in the reciprocal axes of the conventional cell.", "The remaining notes are on the crystal's structure and ground state.", "The gap in r²SCAN+rVV10 is typically 20 to 30% too narrow, by our tests."], "caution": "The crystal's structure or ground state is in some doubt; see the notes after the results.", "structure": {"cell": {"a": 3.719, "c": 8.992}, "sites": [["Sc", "2d", "1/3", "2/3", 0.1885], ["S", "1a", 0, 0, 0], ["S", "2d", "1/3", "2/3", 0.6762]], "relaxed_in": "r²SCAN+rVV10", "starting_structure": "a calculated one from the Open Quantum Materials Database"}, "values": {"r²SCAN_gap_without_the_coupling_eV": 1.92, "r²SCAN_gap_with_the_coupling_eV": 1.92, "valence_top_at": "near k = (0.07, 0.06, 0.01)", "conduction_bottom_at": "M", "valence_spin_splitting_meV": 0, "valence_spin_splitting_coefficient_α_eV_Å": 0, "conduction_spin_splitting_meV": 0, "conduction_spin_splitting_coefficient_α_eV_Å": 0}, "measured": ["Measured on Sc2S3 (Fddd): band gap 2.8 eV.", "Measured on Sc2S3 (Fddd): band gap 2.78 eV."], "ground_state": {"method": "r²SCAN+rVV10", "program": "our DFT code", "energy_above_hull_meV_per_atom": 80, "magnetic_order": "none"}, "repeats": [{"of": "a study of the band edges with spin–orbit coupling", "report": ["VASP calculated the crystal again in r²SCAN with spin–orbit coupling, self-consistently and with no atom moved. VASP's levels were taken at the k-points of our DFT code's edges. The bands without the coupling are our DFT code's.", "Band gap with the coupling: 1.92 eV, indirect, from a point near k = (0.07, 0.06, 0.01) to M. Here k is in the reciprocal axes of the conventional cell.", "Without the coupling, neither edge is a threefold level that lies clear of the other bands, so no split-off energy is given.", "The crystal has an inversion, which with time reversal keeps every level twofold, so no band's spins are split."]}], "notes_on_the_results": {"notes": ["Without the coupling, neither edge is a threefold level that lies clear of the other bands, so no split-off energy is given.", "The remaining notes are on the crystal's structure and ground state.", "The crystal lies 80 meV per atom above another structure of this formula, one from the Materials Project in space group Fddd."]}, "run_times": {"this_property": ["Our DFT code, r²SCAN single point, 2 runs (5 atoms): 5 s (72 k-points) and 7 s (450 k-points) on 4 vCPUs (AMD EPYC).", "Our DFT code, r²SCAN single point with band energies, 3 runs (5 atoms, 72 k-points): from 5 s (bands at 36 k-points) to 8 s (bands at 101 k-points) on 4 vCPUs (AMD EPYC), summing to 19 s.", "Our DFT code, r²SCAN+SOC single point with band energies (5 atoms, 72 k-points, with a search for the band edges over many further k-points): 7 s on 16 vCPUs (AMD EPYC).", "Together these used 3.9 vCPU-minutes."]}}